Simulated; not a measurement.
{"formula": "Ba3MgRu2O9", "space_group": "P-3m1", "property": "magnetic ordering temperature, exchange couplings and magnons", "method": {"name": "r²SCAN linear response, with a classical Monte Carlo", "program": "The DFT code and UppASD 6.0.2", "known_error": "On insulators it came within a fifth of the measured ordering temperature for 10 of 16 in our first test, but within a quarter for only 3 of 11 in a second, where it gave 0.5 to 5 times the measured one."}, "notes": ["The spins are turned slightly, with all the electrons free to relax, and the energy is mapped on E = −Σ J e·e over pairs of unit vectors, so a positive J favours parallel spins.", "The magnons are from linear spin-wave theory without anisotropy.", "The response is on a k-mesh of 125 points, with 162 empty bands and a smearing of 0.05 eV.", "Moments on 4d and 5d elements, here Ru, often shrink when they're turned far, which this model leaves out. Of the insulators on which we first tested this response against measurement, only one had such spins.", "The Curie–Weiss temperature is much rougher than an ordering temperature, and can have the wrong sign where couplings compete.", "A coupling's neighbours are the number of such pairs that an atom of its first site has, on average.", "With the same couplings, quantum spins S would have mean-field and Curie–Weiss temperatures (S + 1)/S times as large as these classical ones.", "An element's sites are numbered as they come in the structure.", "The remaining notes are on the crystal's structure and ground state.", "r²SCAN can choose the wrong magnetic order, or give one to a crystal that really has none."], "caution": "The crystal's structure or ground state is in some doubt; see the notes after the results.", "structure": {"cell": {"a": 5.695, "c": 6.976}, "sites": [["Ba", "1a", 0, 0, 0], ["Ba", "2d", "1/3", "2/3", 0.334], ["Mg", "1b", 0, 0, 0.5], ["Ru", "2d", "1/3", "2/3", 0.8295], ["O", "3e", 0.5, 0, 0], ["O", "6i", 0.1735, 0.8265, 0.6754]], "relaxed_in": "r²SCAN", "starting_structure": "a calculated one from the Alexandria database"}, "values": {"neel_temperature_K": 232, "mean_field_temperature_K": 413, "curie_weiss_temperature_K": -581, "model_keeps_the_order": true, "magnon_bandwidth_meV": 73, "fastest_magnon_speed_km_per_s": 37, "slowest_magnon_speed_km_per_s": 25, "mean_spins_with_what_they_induce_μB": {"Ru": 2.68}, "chief_couplings": [{"pair": "Ru–Ru", "distance_Å": 4.06, "neighbours": 3, "spins": "opposed", "J_meV": -36.3}, {"pair": "Ru–Ru", "distance_Å": 5.65, "neighbours": 3, "spins": "opposed", "J_meV": -6.2}, {"pair": "Ru–Ru", "distance_Å": 5.69, "neighbours": 6, "spins": "parallel", "J_meV": -3.8}]}, "ground_state": {"method": "r²SCAN", "program": "dft", "energy_above_hull_meV_per_atom": 12, "magnetic_order": "antiferromagnetic"}, "notes_on_the_results": {"notes": ["In this calculation it is an insulator. The moment on O2 (0.17 μB) counts as induced, and not as a spin.", "All of one atom's couplings add up to: Ru +107 meV. In such a sum each counts as positive where it favours this order. The model fades them out between 7 and 14 Å, and each sum is of the faded ones, though the chief couplings are given whole. In the model, parallel spins lie 129 meV per spin above this order, with the structure held.", "In the model this order is stable against every small turn, so no spiral, canting or other order lies lower.", "The remaining notes are on the crystal's structure and ground state.", "The crystal lies 12 meV per atom above another structure of this formula, one from the Materials Project in space group P6_3/mmc.", "Without a U, the gap in r²SCAN of a compound with moments on an open d shell can be several times too narrow.", "The ground state leaves out spin–orbit coupling, which is strong on Ru, and can change or remove the moments, and with them the order and any gap."]}, "run_times": {"this_property": ["r²SCAN single point (15 atoms, 100 k-points, spin-polarised, light settings): 20 s on 4 vCPUs (AMD EPYC).", "r²SCAN single point with exchange couplings (15 atoms, 5×5×5 k-mesh, spin-polarised): 1.9 min on 16 vCPUs (AMD EPYC).", "UppASD, classical Heisenberg Monte Carlo temperature scan with the model's ground state and spin waves (2 spins and 118 couplings per cell, supercells of some thousands of spins): 24 s on 16 vCPUs (AMD EPYC).", "Together these used 38 vCPU-minutes."]}}